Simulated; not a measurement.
{"formula": "CeAg3Br2Cl6", "space_group": "C2/m", "property": "electric field gradients and quadrupole couplings", "method": {"name": "r²SCAN+rVV10", "program": "dft", "known_error": "In our tests on 74 crystals, 83 quadrupole couplings of various elements lay typically 10% from the measured ones, and within 25% four times in five, though small ones can be far off."}, "notes": ["The gradients are for atoms at rest. Vzz is the tensor's principal value of largest size. A coupling is the size of eQVzz/h, for the isotope's tabulated quadrupole moment Q (Stone, IAEA, INDC(NDS)-0833, 2021). A site's number counts its element's sites in the structure's order.", "Spin–orbit coupling is left out, which can move the gradients at and beside Ce. In our tests it moved some heavy elements' by next to nothing, and Bi's in Bi₂Se₃ by over half.", "The remaining notes are on the crystal's structure and ground state.", "r²SCAN leaves the 4f electron of trivalent Ce at the Fermi level, which can make an insulator a metal. A partly filled 4f shell has several states in r²SCAN, and a calculation can end in one that is up to 0.1 eV per atom above the lowest."], "caution": "Some of these results are doubtful; see the notes after them.", "values": {"sites": {"Ag1": {"Vzz_1e21_V_per_m2": -2.12, "asymmetry": 0.0}, "Ag2": {"Vzz_1e21_V_per_m2": -2.0, "asymmetry": 0.69}, "Ce": {"Vzz_1e21_V_per_m2": null}, "Br": {"Vzz_1e21_V_per_m2": -31.3, "asymmetry": 0.88, "isotope": "79Br", "quadrupole_coupling_size_MHz": 233, "highest_NQR_line_MHz": 131}, "Cl1": {"Vzz_1e21_V_per_m2": -0.54, "asymmetry": 0.44, "Vzz_axis": "towards a neighbouring Ce", "isotope": "35Cl", "quadrupole_coupling_size_MHz": 1.07, "highest_NQR_line_MHz": 0.553}, "Cl2": {"Vzz_1e21_V_per_m2": 7.73, "asymmetry": 0.96, "Vzz_axis": "at 56° to its shortest bond (to Ce)", "isotope": "35Cl", "quadrupole_coupling_size_MHz": 15.3, "highest_NQR_line_MHz": 8.74}}}, "structure": {"cell": {"a": 13.289, "b": 7.709, "c": 6.048, "beta": 92.72}, "sites": [["Ag", "2a", 0, 0, 0], ["Ag", "4f", 0.25, 0.25, 0.5], ["Ce", "2d", 0, 0.5, 0.5], ["Br", "4i", 0.1704, 0, 0.241], ["Cl", "4i", 0.3463, 0, 0.7592], ["Cl", "8j", 0.0846, 0.2508, 0.7495]], "relaxed_in": "r²SCAN+rVV10", "starting_structure": "a calculated one from the Alexandria database"}, "ground_state": {"method": "r²SCAN+rVV10", "program": "dft", "energy_above_hull_meV_per_atom": 33, "magnetic_order": "none"}, "notes_on_the_results": {"notes": ["In 10²¹ V/m², Vzz comes out as +5.07 (asymmetry 0.44) at Ce. That isn't given as a value, since the f shell may be partly filled, and this calculation can't be relied on for which of its orbitals are filled.", "By Löwdin's projections, Cl1's p orbital along the axis of Vzz holds 1.76 electrons, and the two across it 1.81 each on average; Cl2's p orbital along the axis of Vzz holds 1.75 electrons, and the two across it 1.83 each on average. These counts move charge from anions to cations, so they compare only between sites with like neighbours, and to about 0.03 electron. In our tests an imbalance of under 0.2 electron followed the gradient poorly.", "At Ag1, Ag2 and Br, a coarser mesh of k-points may change the gradient by up to a quarter, or by 0.04 × 10²¹ V/m² where it is small.", "Where the asymmetry is near 1, Vzz's sign and axis say little.", "The remaining notes are on the crystal's structure and ground state.", "By the formula's charges, there are holes on its Ag or its anions, which r²SCAN+rVV10 may spread too far. So the real crystal may have moments or a gap, as most other salts with such holes do in our calculations."]}, "run_times": {"this_property": ["r²SCAN+rVV10 single point with electric field gradients, 2 runs (12 atoms): 33 s (300 k-points) and 59 s (672 k-points) on 16 vCPUs (Intel Xeon).", "r²SCAN+rVV10 single point (12 atoms, 300 k-points): 24 s on 16 vCPUs (Intel Xeon).", "Together these used 31 vCPU-minutes."]}}